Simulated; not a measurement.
{"formula": "CsInBr3", "space_group": "P-1", "property": "electric field gradients and quadrupole couplings", "method": {"name": "r²SCAN+rVV10", "program": "dft", "known_error": "In our tests on 74 crystals, 83 quadrupole couplings of various elements lay typically 10% from the measured ones, and within 25% four times in five, though small ones can be far off."}, "notes": ["The gradients are for atoms at rest. Vzz is the tensor's principal value of largest size. A coupling is the size of eQVzz/h, for the isotope's tabulated quadrupole moment Q (Stone, IAEA, INDC(NDS)-0833, 2021). A site's number counts its element's sites in the structure's order.", "Spin–orbit coupling is left out, which can move the gradients at and beside In. In our tests it moved some heavy elements' by next to nothing, and Bi's in Bi₂Se₃ by over half.", "The remaining notes are on the crystal's structure and ground state.", "The gap of a halide in r²SCAN+rVV10 is typically 25 to 35% too narrow, by our tests."], "values": {"sites": {"Cs": {"Vzz_1e21_V_per_m2": 3.98, "asymmetry": 0.75, "isotope": "133Cs", "quadrupole_coupling_size_MHz": 0.33, "highest_NQR_line_MHz": 0.066}, "In": {"Vzz_1e21_V_per_m2": -14.1, "asymmetry": 0.55, "isotope": "115In", "quadrupole_coupling_size_MHz": 263, "highest_NQR_line_MHz": 42.7}, "Br1": {"Vzz_1e21_V_per_m2": 29.9, "asymmetry": 0.11, "Vzz_axis": "towards a neighbouring In", "isotope": "79Br", "quadrupole_coupling_size_MHz": 223, "highest_NQR_line_MHz": 112}, "Br2": {"Vzz_1e21_V_per_m2": 28.7, "asymmetry": 0.13, "Vzz_axis": "towards a neighbouring In", "isotope": "79Br", "quadrupole_coupling_size_MHz": 214, "highest_NQR_line_MHz": 107}, "Br3": {"Vzz_1e21_V_per_m2": 28.4, "asymmetry": 0.05, "Vzz_axis": "towards a neighbouring In", "isotope": "79Br", "quadrupole_coupling_size_MHz": 212, "highest_NQR_line_MHz": 106}}}, "structure": {"cell": {"a": 6.074, "b": 7.888, "c": 9.103, "alpha": 103.92, "beta": 95.96, "gamma": 100.98}, "sites": [["Cs", "2i", 0.1865, 0.1774, 0.3235], ["In", "2i", 0.3316, 0.3965, 0.8804], ["Br", "2i", 0.0401, 0.7487, 0.0412], ["Br", "2i", 0.2477, 0.5509, 0.6661], ["Br", "2i", 0.384, 0.1023, 0.6961]], "relaxed_in": "r²SCAN+rVV10", "starting_structure": "a calculated one from the Alexandria database"}, "ground_state": {"method": "r²SCAN+rVV10", "program": "dft", "energy_above_hull_meV_per_atom": 32, "magnetic_order": "none"}, "notes_on_the_results": {"notes": ["By Löwdin's projections, Br1's p orbital along the axis of Vzz holds 1.61 electrons, and the two across it 1.87 each on average; Br2's p orbital along the axis of Vzz holds 1.62 electrons, and the two across it 1.87 each on average; Br3's p orbital along the axis of Vzz holds 1.62 electrons, and the two across it 1.88 each on average. These counts move charge from anions to cations, so they compare only between sites with like neighbours, and to about 0.03 electron. In our tests such counts followed large changes of a gradient, but not always those of about 10%.", "The remaining notes are on the crystal's structure and ground state.", "Another structure of this formula, one built by analogy with a form of KInBr₃, in space group P-3, lies 23 meV per atom below the crystal."]}, "run_times": {"this_property": ["r²SCAN+rVV10 single point with electric field gradients (10 atoms, 112 k-points): 7 s on 16 vCPUs (AMD EPYC).", "r²SCAN+rVV10 single point (10 atoms, 112 k-points): 21 s on 16 vCPUs (Intel Xeon).", "Together these used 7.5 vCPU-minutes."]}}